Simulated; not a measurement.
{"formula": "Cd2OS", "space_group": "Pnma", "property": "band gap", "method": {"name": "HSE06, without phonons or spin–orbit coupling, but for the values that name the coupling", "program": "dft", "known_error": "In our tests on 150 semiconductors to which it gave 1 to 4 eV, HSE06 missed the measured gap by 0.3 eV on average, and was up to about 1 eV too narrow in ionic ones."}, "notes": ["HSE06's band edges were sought on its k-mesh, at points where the ground state's bands lie at or near their edges, and where its own levels pointed to a narrower gap. So a place that symmetry doesn't fix is usually taken from those bands, and is only rough.", "Coordinates of k are in the reciprocal axes of the conventional cell."], "caution": "The crystal's structure or ground state is in some doubt; see the notes after the results.", "structure": {"cell": {"a": 5.915, "b": 3.706, "c": 13.819}, "sites": [["Cd", "4c", 0.1517, 0.25, 0.1844], ["Cd", "4c", 0.2916, 0.25, 0.9168], ["O", "4c", 0.2802, 0.25, 0.3292], ["S", "4c", 0.2343, 0.25, 0.5678]], "relaxed_in": "r²SCAN", "starting_structure": "a calculated one from the Open Quantum Materials Database"}, "values": {"band_gap_eV": 1.14, "gap_type": "indirect", "valence_top_at": "near k = (0.25, 0, 0)", "conduction_bottom_at": "Γ", "least_direct_gap_eV": 1.17, "least_direct_gap_at": "Γ", "band_gap_with_spin_orbit_eV": 1.14}, "ground_state": {"method": "r²SCAN", "program": "dft", "energy_above_hull_meV_per_atom": 101, "band_gap_eV": 0.54, "magnetic_order": "none"}, "notes_on_the_results": {"notes": ["At their nearest, the two edges' k-points lie 0.27 Å⁻¹ apart.", "Spin–orbit coupling doesn't change the gap in r²SCAN on this structure, and so is taken not to change HSE06's.", "The remaining notes are on the crystal's structure and ground state.", "Another structure of this formula, one from Alexandria in space group I-42d, lies 29 meV per atom below the crystal."]}, "run_times": {"this_property": ["HSE06 single point with band energies (16 atoms, 64 k-points, bands at 1 k-point): 63 s on 16 vCPUs (Intel Xeon).", "r²SCAN+SOC single point with band energies (16 atoms, 48 k-points, with a search for the band edges over many further k-points): 28 s on 16 vCPUs (Intel Xeon).", "Together these used 24 vCPU-minutes.", "Of these, the runs added for a study of the band edges with spin–orbit coupling (methods run: r²SCAN+SOC) used 7.5 vCPU-minutes.", "A calculation may also rest on runs that weren't added for it."]}}